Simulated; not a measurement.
{"formula": "Na14Mn2O9", "space_group": "P-3", "property": "surface energy and band edges", "of": {"face": "(1 0 -1 0)", "terminations": ["Na2O, with Na2O at 0.30 Å and Na2O at 0.61 Å beneath it as cut", "Na2MnO2, with NaO at 0.22 Å beneath it as cut"]}, "method": {"name": "r²SCAN+U (U = 1.7 eV on Mn) on a slab, with HSE06 for the band edges that are marked so", "program": "dft", "known_error": "Magnets with a gap are untested, and on ten faces of other crystals ionisation energies were on average 0.8 eV too low in r²SCAN and 0.4 eV off in HSE06, and up to 1.7 and 1.1 too low. No slab in those tests had a U."}, "notes": ["The slab was started in the crystal's magnetic order, and no other was tried at the face.", "The band edges are the crystal's own, and leave out the face's states in the gap, which either side may hold.", "The moments are sizes, for each element's outermost atoms, however deep those lie. Each is within a sphere whose radius is about 0.4 of its atom's shortest bond, so a change in that bond at the face changes the value by that alone.", "The cut breaks 16.3 Na–O (2.30 to 2.44 Å) and 1.6 Mn–O (2.08 Å) bonds per nm², for the two new faces together.", "The slab's two sides differ, so its energy and stress are their means, and any pair of numbers is in the order of the terminations.", "With a U, the d or f electrons at a face may have several states, and no other was sought.", "The slab is bare and stoichiometric. A learned potential (PET-OMat) chose its cut and starting positions, from which r²SCAN+U relaxed it, with its middle held. A reconstruction may have been missed.", "The remaining notes are on the crystal's structure and ground state.", "In our tests on oxides of divalent Mn or Ni, the gap in r²SCAN with a U was mostly too narrow, by up to 1.8 eV.", "r²SCAN+U can choose the wrong magnetic order, or give one to a crystal that really has none."], "structure": {"cell": {"a": 6.625, "c": 9.287}, "sites": [["Na", "2c", 0, 0, 0.2522], ["Na", "6g", 0.0398, 0.36, 0.0912], ["Na", "6g", 0.0663, 0.6901, 0.4088], ["Mn", "2d", "1/3", "2/3", 0.7379], ["O", "1a", 0, 0, 0], ["O", "2d", "1/3", "2/3", 0.9615], ["O", "6g", 0.0525, 0.6953, 0.6625]], "relaxed_in": "r²SCAN+U (U = 1.7 eV on Mn)", "starting_structure": "a measured one from the Crystallography Open Database", "slab": {"atoms": 75, "thickness_A": 17.2, "surface_cell": {"a": 6.63, "b": 9.29, "gamma": 90.0}}}, "values": {"mean_surface_energy_J_per_m2": 0.7, "ionisation_energy_eV": [2.51, 2.9], "electron_affinity_eV": [1.35, 1.75], "ionisation_energy_hse06_eV": [2.9, 3.35], "electron_affinity_hse06_eV": [0.94, 1.39], "filled_surface_states_above_valence_top_eV": 0.17, "empty_surface_states_below_conduction_bottom_eV": 0.25, "mean_tensile_surface_stress_averaged_over_directions_N_per_m": 0.4, "outer_atoms_move_out_from_slab_middle_A": [{"Na": {"least": -0.15, "greatest": 0.0}, "O": -0.12}, {"Mn": -0.17, "O": -0.18, "Na": {"least": 0.06, "greatest": 0.17}}], "moment_within_spheres_of_topmost_atoms_μB": [{"Mn": 4.01}, {"Mn": 3.78}], "their_moment_within_spheres_in_the_crystal_μB": [{"Mn": 4.01}, {"Mn": 4.01}]}, "ground_state": {"method": "r²SCAN+U", "program": "dft", "energy_above_hull_meV_per_atom": 0, "magnetic_order": "ferromagnetic"}, "notes_on_the_results": {"notes": ["Another cut of this face gives 0.72 J/m²."]}, "run_times": {"this_property": ["The learned potential PET-OMat, first guess at the structure, which DFT may not use (25 atoms): 12 s on 4 vCPUs (AMD EPYC).", "The learned potential PET-OMat, screening and relaxations of candidate slabs, 5 runs: from 8 s (at most 96 atoms) to 23 min (at most 200 atoms, 8 faces) on 16 vCPUs, summing to 32 min.", "r²SCAN+U relaxation in a fixed cell, 8 runs (spin-polarised, cell with vacuum): from 17 s (50 atoms, 9 k-points, 4 steps) to 2.6 min (150 atoms, 4 k-points, 3 steps) on 16 vCPUs (AMD EPYC), summing to 10 min.", "r²SCAN+U single point, 17 runs (spin-polarised): from 15 s (25 atoms, 100 k-points) to 3.1 min (100 atoms, 9 k-points, cell with vacuum) on 16 vCPUs (AMD EPYC), summing to 19 min.", "r²SCAN+U single point with band energies, 4 runs (spin-polarised, cell with vacuum): from 46 s (75 atoms, 25 k-points, bands at 8 k-points) to 6.5 min (150 atoms, 9 k-points, bands at 14 k-points) on 16 vCPUs (AMD EPYC), summing to 14 min.", "r²SCAN+U single point with band energies (25 atoms, 24 k-points, bands at 1 k-point, spin-polarised): 16 s on 4 vCPUs (AMD EPYC).", "HSE06 single point with band energies (25 atoms, 24 k-points, bands at 1 k-point, spin-polarised): 69 s on 16 vCPUs (AMD EPYC).", "HSE06 single point, 4 runs (spin-polarised, cell with vacuum): from 3.0 min (50 atoms, 9 k-points) to 10 min (100 atoms, 4 k-points) on 16 vCPUs (AMD EPYC), summing to 20 min.", "Together these used 26 vCPU-hours.", "These runs were for 4 cuts of its faces together."]}}